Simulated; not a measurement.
{"series": "A film of tetragonal (P4mm) PbZr₀.₅Ti₀.₅O₃ (001), 16 cation planes thick, ending in (Zr,Ti)O₂ below and PbO above, at the polar bulk's lattice, between two like electrodes", "what_changes": "both electrodes", "about": "These values are gathered from the members' own records, and the series may have further members that aren't given here. A pair of members is compared in the methods that have both. The methods disagree on it if two put it in opposite orders, each by more than any stated margin, and it's otherwise too close to tell if one is within that margin. Signs are counted likewise. A percentage is null where the mean size is within the margin. Agreement between methods doesn't show that they're right.", "quantities": [{"quantity": "the electron barrier at the top electrode, with the polarisation pointing towards it, with HSE06's band edges, in eV", "methods_and_checks": ["Each is a shorted, periodic stack at 0 K, relaxed in r²SCAN+rVV10 in VASP from one domain, with interfaces that the learned potential PET-MAD proposed. The other methods are single points on that structure. The electrodes are strained onto the film, by amounts and in cells that can differ between members. An alloy is one ordered arrangement. A stack with an electrode of pure Fe, Co or Ni has collinear spin, and any other has no spin, even if it's magnetic. A barrier is the distance from the Fermi level to the film's band edge, extrapolated to its outermost cations along the straight line of the electrostatic potential at its middle's atoms, whose slope is the field. In a polar (001) fluorite that line is fitted with a tail from each face, which falls to 31% a plane, so its field is the one that the middle would have without the faces' distortions. The values with HSE06's edges are r²SCAN+rVV10's, moved by HSE06's shift of the edge in the film's bulk, so for one bulk their changes are r²SCAN+rVV10's own. These ideal interfaces miss our marks against measured ones, which are rough, oxidised and full of defects. Our 52 barriers with HSE06's edges are a mean of 0.6 eV (28%) off, counting three that we couldn't calculate as wholly wrong, and their changes between electrodes 0.47 eV (94%), with 71% of signs right. In GaN the Fermi level always came out too near the valence band, by up to 1.2 eV. In our own tests, HSE06 in the whole stack differed from its edges alone by a mean of 0.15 eV, and by up to 0.7 (25%). An electrode twice as thick moved two stacks' barriers by up to 0.07 eV (3%), and Quantum ESPRESSO matched VASP's PBEsol barriers to a mean of 0.01 eV (under 1%). Faces of nearly the same energy can have very different barriers, and the search can miss a lower one. Between HfO₂, Hf₀.₅Zr₀.₅O₂ and ZrO₂ on one electrode, beyond the usual shift between those films, 30% of the barriers differed by over 0.25 eV (14% of their mean), and the worst by 2.5 eV, which can reverse the change on switching. So such a difference may come from the face that was found, and not from the film or electrode."], "members": [{"member": "Ag(001)", "note": "Its cell has 32 Å², with an electrode strained by up to 2%. Symmetry holds its faces, which may be at a saddle point. It has doubts on the k-mesh and a band edge that may pin a lower method. ", "HSE06's edges on r²SCAN+rVV10's line-up": 1.55}, {"member": "Al(001)", "note": "Its cell has 32 Å², with an electrode strained by up to 0%. It has no rotation axis, so its faces can slide as they relax. It has doubts on a distorted electrode and the k-mesh. ", "HSE06's edges on r²SCAN+rVV10's line-up": 1.17}, {"member": "Au(001)", "note": "Its cell has 32 Å², with an electrode strained by up to 3%. It has no rotation axis, so its faces can slide as they relax. It has doubts on the k-mesh.", "HSE06's edges on r²SCAN+rVV10's line-up": 1.22}, {"member": "Co-ended CoAl(001)", "note": "Its cell has 32 Å², with an electrode strained by up to 0%. It has no rotation axis, so its faces can slide as they relax. It has doubts on the k-mesh, spin, carriers that may spill into the film in r²SCAN+rVV10 and a band edge that may pin a lower method."}, {"member": "Cr(001)", "note": "Its cell has 32 Å², with an electrode strained by up to 0%. It has no rotation axis, so its faces can slide as they relax. It has doubts on the k-mesh, spin, a barrier that electrons in the film probably pin and a band edge that may pin a lower method. "}, {"member": "Cu(001)", "note": "Its cell has 32 Å², with an electrode strained by up to 0%. It has no rotation axis, so its faces can slide as they relax. It has doubts on a band edge that may pin a lower method. ", "HSE06's edges on r²SCAN+rVV10's line-up": 1.26}, {"member": "Ir(001)", "note": "Its cell has 32 Å², with an electrode strained by up to 4%. It has no rotation axis, so its faces can slide as they relax. It has doubts on carriers that may spill into the film in r²SCAN+rVV10.", "HSE06's edges on r²SCAN+rVV10's line-up": 1.75}, {"member": "Ir-ended IrAl(001)", "note": "Its cell has 32 Å², with an electrode strained by up to 6%. It has no rotation axis, so its faces can slide as they relax. It has doubts on the k-mesh. ", "HSE06's edges on r²SCAN+rVV10's line-up": 1.53}, {"member": "Ni(001)", "note": "Its cell has 32 Å², with an electrode strained by up to 3%. It has no rotation axis, so its faces can slide as they relax. It has doubts on the k-mesh. ", "HSE06's edges on r²SCAN+rVV10's line-up": 1.36}, {"member": "Ni-ended NiAl(001)", "note": "Its cell has 32 Å², with an electrode strained by up to 1%. It has no rotation axis, so its faces can slide as they relax. It has doubts on the k-mesh. ", "HSE06's edges on r²SCAN+rVV10's line-up": 1.03}, {"member": "Pd(001)", "note": "Its cell has 32 Å², with an electrode strained by up to 2%. Symmetry holds its faces, which may be at a saddle point. It has doubts on the k-mesh and spin. ", "HSE06's edges on r²SCAN+rVV10's line-up": 2.34}, {"member": "Pt(001)", "note": "Its cell has 32 Å², with an electrode strained by up to 1%. It has no rotation axis, so its faces can slide as they relax. It has doubts on the k-mesh.", "HSE06's edges on r²SCAN+rVV10's line-up": 1.54}, {"member": "Rh(001)", "note": "Its cell has 32 Å², with an electrode strained by up to 6%. It has no rotation axis, so its faces can slide as they relax. ", "HSE06's edges on r²SCAN+rVV10's line-up": 1.56}, {"member": "Rh-ended RhAl(001)", "note": "Its cell has 32 Å², with an electrode strained by up to 5%. It has no rotation axis, so its faces can slide as they relax. It has doubts on the k-mesh and carriers that may spill into the film in r²SCAN+rVV10.", "HSE06's edges on r²SCAN+rVV10's line-up": 1.36}, {"member": "TiC(001)", "note": "Its cell has 32 Å², with an electrode strained by up to 8%. It has no rotation axis, so its faces can slide as they relax. It has doubts on the k-mesh. "}, {"member": "TiN(001)", "note": "Its cell has 32 Å², with an electrode strained by up to 6%. It has no rotation axis, so its faces can slide as they relax. It has doubts on the k-mesh, spin, a barrier that electrons in the film probably pin and a band edge that may pin a lower method. "}, {"member": "V(001)", "note": "Its cell has 32 Å², with an electrode strained by up to 5%. It has no rotation axis, so its faces can slide as they relax. It has doubts on the k-mesh, spin and carriers that may spill into the film in r²SCAN+rVV10. ", "HSE06's edges on r²SCAN+rVV10's line-up": 0.96}, {"member": "VN(001)", "note": "Its cell has 32 Å², with an electrode strained by up to 3%. It has no rotation axis, so its faces can slide as they relax. It has doubts on the k-mesh, spin, a barrier that electrons in the film probably pin and a band edge that may pin a lower method. "}]}, {"quantity": "the electron barrier at the top electrode, with the polarisation pointing towards it, in eV", "methods_and_checks": ["Each is a shorted, periodic stack at 0 K, relaxed in r²SCAN+rVV10 in VASP from one domain, with interfaces that the learned potential PET-MAD proposed. The other methods are single points on that structure. The electrodes are strained onto the film, by amounts and in cells that can differ between members. An alloy is one ordered arrangement. A stack with an electrode of pure Fe, Co or Ni has collinear spin, and any other has no spin, even if it's magnetic. A barrier is the distance from the Fermi level to the film's band edge, extrapolated to its outermost cations along the straight line of the electrostatic potential at its middle's atoms, whose slope is the field. In a polar (001) fluorite that line is fitted with a tail from each face, which falls to 31% a plane, so its field is the one that the middle would have without the faces' distortions. These ideal interfaces miss our marks against measured ones, which are rough, oxidised and full of defects. Our 52 barriers with HSE06's edges are a mean of 0.6 eV (28%) off, counting three that we couldn't calculate as wholly wrong, and their changes between electrodes 0.47 eV (94%), with 71% of signs right. In GaN the Fermi level always came out too near the valence band, by up to 1.2 eV. In our own tests, HSE06 in the whole stack differed from its edges alone by a mean of 0.15 eV, and by up to 0.7 (25%). An electrode twice as thick moved two stacks' barriers by up to 0.07 eV (3%), and Quantum ESPRESSO matched VASP's PBEsol barriers to a mean of 0.01 eV (under 1%). Faces of nearly the same energy can have very different barriers, and the search can miss a lower one. Between HfO₂, Hf₀.₅Zr₀.₅O₂ and ZrO₂ on one electrode, beyond the usual shift between those films, 30% of the barriers differed by over 0.25 eV (14% of their mean), and the worst by 2.5 eV, which can reverse the change on switching. So such a difference may come from the face that was found, and not from the film or electrode."], "members": [{"member": "Ag(001)", "note": "Its cell has 32 Å², with an electrode strained by up to 2%. Symmetry holds its faces, which may be at a saddle point. It has doubts on the k-mesh and a band edge that may pin a lower method. ", "r²SCAN+rVV10": 1.24, "PBEsol": 1.07, "LDA": 1.02, "RPBE": 1.08, "TASK": 1.39}, {"member": "Al(001)", "note": "Its cell has 32 Å², with an electrode strained by up to 0%. It has no rotation axis, so its faces can slide as they relax. It has doubts on a distorted electrode and the k-mesh. ", "r²SCAN+rVV10": 0.87, "RPBE": 0.68, "TASK": 1.03}, {"member": "Au(001)", "note": "Its cell has 32 Å², with an electrode strained by up to 3%. It has no rotation axis, so its faces can slide as they relax. It has doubts on the k-mesh.", "LDA": 0.68, "TASK": 1.04}, {"member": "Co-ended CoAl(001)", "note": "Its cell has 32 Å², with an electrode strained by up to 0%. It has no rotation axis, so its faces can slide as they relax. It has doubts on the k-mesh, spin, carriers that may spill into the film in r²SCAN+rVV10 and a band edge that may pin a lower method.", "r²SCAN+rVV10": 0.4}, {"member": "Cr(001)", "note": "Its cell has 32 Å², with an electrode strained by up to 0%. It has no rotation axis, so its faces can slide as they relax. It has doubts on the k-mesh, spin, a barrier that electrons in the film probably pin and a band edge that may pin a lower method. "}, {"member": "Cu(001)", "note": "Its cell has 32 Å², with an electrode strained by up to 0%. It has no rotation axis, so its faces can slide as they relax. It has doubts on a band edge that may pin a lower method. ", "r²SCAN+rVV10": 0.96, "PBEsol": 0.76}, {"member": "Ir(001)", "note": "Its cell has 32 Å², with an electrode strained by up to 4%. It has no rotation axis, so its faces can slide as they relax. It has doubts on carriers that may spill into the film in r²SCAN+rVV10.", "r²SCAN+rVV10": 1.45, "PBEsol": 1.18, "LDA": 1.11, "RPBE": 1.22, "TASK": 1.68}, {"member": "Ir-ended IrAl(001)", "note": "Its cell has 32 Å², with an electrode strained by up to 6%. It has no rotation axis, so its faces can slide as they relax. It has doubts on the k-mesh. ", "r²SCAN+rVV10": 1.22, "PBEsol": 0.96, "LDA": 0.89}, {"member": "Ni(001)", "note": "Its cell has 32 Å², with an electrode strained by up to 3%. It has no rotation axis, so its faces can slide as they relax. It has doubts on the k-mesh. ", "r²SCAN+rVV10": 1.06, "PBEsol": 0.87, "LDA": 0.82}, {"member": "Ni-ended NiAl(001)", "note": "Its cell has 32 Å², with an electrode strained by up to 1%. It has no rotation axis, so its faces can slide as they relax. It has doubts on the k-mesh. ", "PBEsol": 0.55, "LDA": 0.49}, {"member": "Pd(001)", "note": "Its cell has 32 Å², with an electrode strained by up to 2%. Symmetry holds its faces, which may be at a saddle point. It has doubts on the k-mesh and spin. ", "r²SCAN+rVV10": 2.03, "PBEsol": 1.78, "LDA": 1.73, "RPBE": 1.83, "TASK": 2.35}, {"member": "Pt(001)", "note": "Its cell has 32 Å², with an electrode strained by up to 1%. It has no rotation axis, so its faces can slide as they relax. It has doubts on the k-mesh.", "r²SCAN+rVV10": 1.23, "PBEsol": 1.01, "RPBE": 1.03, "TASK": 1.46}, {"member": "Rh(001)", "note": "Its cell has 32 Å², with an electrode strained by up to 6%. It has no rotation axis, so its faces can slide as they relax. ", "r²SCAN+rVV10": 1.26, "PBEsol": 1.03, "LDA": 0.98, "RPBE": 1.05, "TASK": 1.44}, {"member": "Rh-ended RhAl(001)", "note": "Its cell has 32 Å², with an electrode strained by up to 5%. It has no rotation axis, so its faces can slide as they relax. It has doubts on the k-mesh and carriers that may spill into the film in r²SCAN+rVV10.", "r²SCAN+rVV10": 1.06, "LDA": 0.79, "RPBE": 0.87, "TASK": 1.25}, {"member": "TiC(001)", "note": "Its cell has 32 Å², with an electrode strained by up to 8%. It has no rotation axis, so its faces can slide as they relax. It has doubts on the k-mesh. "}, {"member": "TiN(001)", "note": "Its cell has 32 Å², with an electrode strained by up to 6%. It has no rotation axis, so its faces can slide as they relax. It has doubts on the k-mesh, spin, a barrier that electrons in the film probably pin and a band edge that may pin a lower method. ", "TASK": 0.51}, {"member": "V(001)", "note": "Its cell has 32 Å², with an electrode strained by up to 5%. It has no rotation axis, so its faces can slide as they relax. It has doubts on the k-mesh, spin and carriers that may spill into the film in r²SCAN+rVV10. ", "r²SCAN+rVV10": 0.65, "PBEsol": 0.49, "RPBE": 0.49}, {"member": "VN(001)", "note": "Its cell has 32 Å², with an electrode strained by up to 3%. It has no rotation axis, so its faces can slide as they relax. It has doubts on the k-mesh, spin, a barrier that electrons in the film probably pin and a band edge that may pin a lower method. ", "RPBE": 0.15}]}, {"quantity": "the electron barrier at the top electrode, with the polarisation pointing away from it, with HSE06's band edges, in eV", "methods_and_checks": ["Each is a shorted, periodic stack at 0 K, relaxed in r²SCAN+rVV10 in VASP from one domain, with interfaces that the learned potential PET-MAD proposed. The other methods are single points on that structure. The electrodes are strained onto the film, by amounts and in cells that can differ between members. An alloy is one ordered arrangement. A stack with an electrode of pure Fe, Co or Ni has collinear spin, and any other has no spin, even if it's magnetic. A barrier is the distance from the Fermi level to the film's band edge, extrapolated to its outermost cations along the straight line of the electrostatic potential at its middle's atoms, whose slope is the field. In a polar (001) fluorite that line is fitted with a tail from each face, which falls to 31% a plane, so its field is the one that the middle would have without the faces' distortions. The values with HSE06's edges are r²SCAN+rVV10's, moved by HSE06's shift of the edge in the film's bulk, so for one bulk their changes are r²SCAN+rVV10's own. These ideal interfaces miss our marks against measured ones, which are rough, oxidised and full of defects. Our 52 barriers with HSE06's edges are a mean of 0.6 eV (28%) off, counting three that we couldn't calculate as wholly wrong, and their changes between electrodes 0.47 eV (94%), with 71% of signs right. In GaN the Fermi level always came out too near the valence band, by up to 1.2 eV. In our own tests, HSE06 in the whole stack differed from its edges alone by a mean of 0.15 eV, and by up to 0.7 (25%). An electrode twice as thick moved two stacks' barriers by up to 0.07 eV (3%), and Quantum ESPRESSO matched VASP's PBEsol barriers to a mean of 0.01 eV (under 1%). Faces of nearly the same energy can have very different barriers, and the search can miss a lower one. Between HfO₂, Hf₀.₅Zr₀.₅O₂ and ZrO₂ on one electrode, beyond the usual shift between those films, 30% of the barriers differed by over 0.25 eV (14% of their mean), and the worst by 2.5 eV, which can reverse the change on switching. So such a difference may come from the face that was found, and not from the film or electrode."], "members": [{"member": "Ag(001)", "note": "Its cell has 32 Å², with an electrode strained by up to 2%. Symmetry holds its faces, which may be at a saddle point. It has doubts on the k-mesh and a band edge that may pin a lower method. ", "HSE06's edges on r²SCAN+rVV10's line-up": 1.82}, {"member": "Al(001)", "note": "Its cell has 32 Å², with an electrode strained by up to 0%. It has no rotation axis, so its faces can slide as they relax. It has doubts on a distorted electrode and the k-mesh. ", "HSE06's edges on r²SCAN+rVV10's line-up": 1.53}, {"member": "Au(001)", "note": "Its cell has 32 Å², with an electrode strained by up to 3%. It has no rotation axis, so its faces can slide as they relax. It has doubts on the k-mesh.", "HSE06's edges on r²SCAN+rVV10's line-up": 2.67}, {"member": "Co-ended CoAl(001)", "note": "Its cell has 32 Å², with an electrode strained by up to 0%. It has no rotation axis, so its faces can slide as they relax. It has doubts on the k-mesh, spin, carriers that may spill into the film in r²SCAN+rVV10 and a band edge that may pin a lower method.", "HSE06's edges on r²SCAN+rVV10's line-up": 1.78}, {"member": "Cr(001)", "note": "Its cell has 32 Å², with an electrode strained by up to 0%. It has no rotation axis, so its faces can slide as they relax. It has doubts on the k-mesh, spin, a barrier that electrons in the film probably pin and a band edge that may pin a lower method. ", "HSE06's edges on r²SCAN+rVV10's line-up": 0.45}, {"member": "Cu(001)", "note": "Its cell has 32 Å², with an electrode strained by up to 0%. It has no rotation axis, so its faces can slide as they relax. It has doubts on a band edge that may pin a lower method. ", "HSE06's edges on r²SCAN+rVV10's line-up": 1.26}, {"member": "Ir(001)", "note": "Its cell has 32 Å², with an electrode strained by up to 4%. It has no rotation axis, so its faces can slide as they relax. It has doubts on carriers that may spill into the film in r²SCAN+rVV10.", "HSE06's edges on r²SCAN+rVV10's line-up": 1.79}, {"member": "Ir-ended IrAl(001)", "note": "Its cell has 32 Å², with an electrode strained by up to 6%. It has no rotation axis, so its faces can slide as they relax. It has doubts on the k-mesh. ", "HSE06's edges on r²SCAN+rVV10's line-up": 1.59}, {"member": "Ni(001)", "note": "Its cell has 32 Å², with an electrode strained by up to 3%. It has no rotation axis, so its faces can slide as they relax. It has doubts on the k-mesh. ", "HSE06's edges on r²SCAN+rVV10's line-up": 1.36}, {"member": "Ni-ended NiAl(001)", "note": "Its cell has 32 Å², with an electrode strained by up to 1%. It has no rotation axis, so its faces can slide as they relax. It has doubts on the k-mesh. ", "HSE06's edges on r²SCAN+rVV10's line-up": 1.95}, {"member": "Pd(001)", "note": "Its cell has 32 Å², with an electrode strained by up to 2%. Symmetry holds its faces, which may be at a saddle point. It has doubts on the k-mesh and spin. ", "HSE06's edges on r²SCAN+rVV10's line-up": 2.04}, {"member": "Pt(001)", "note": "Its cell has 32 Å², with an electrode strained by up to 1%. It has no rotation axis, so its faces can slide as they relax. It has doubts on the k-mesh.", "HSE06's edges on r²SCAN+rVV10's line-up": 2.32}, {"member": "Rh(001)", "note": "Its cell has 32 Å², with an electrode strained by up to 6%. It has no rotation axis, so its faces can slide as they relax. ", "HSE06's edges on r²SCAN+rVV10's line-up": 1.49}, {"member": "Rh-ended RhAl(001)", "note": "Its cell has 32 Å², with an electrode strained by up to 5%. It has no rotation axis, so its faces can slide as they relax. It has doubts on the k-mesh and carriers that may spill into the film in r²SCAN+rVV10.", "HSE06's edges on r²SCAN+rVV10's line-up": 1.87}, {"member": "TiC(001)", "note": "Its cell has 32 Å², with an electrode strained by up to 8%. It has no rotation axis, so its faces can slide as they relax. It has doubts on the k-mesh. ", "HSE06's edges on r²SCAN+rVV10's line-up": 1.81}, {"member": "TiN(001)", "note": "Its cell has 32 Å², with an electrode strained by up to 6%. It has no rotation axis, so its faces can slide as they relax. It has doubts on the k-mesh, spin, a barrier that electrons in the film probably pin and a band edge that may pin a lower method. ", "HSE06's edges on r²SCAN+rVV10's line-up": 0.38}, {"member": "V(001)", "note": "Its cell has 32 Å², with an electrode strained by up to 5%. It has no rotation axis, so its faces can slide as they relax. It has doubts on the k-mesh, spin and carriers that may spill into the film in r²SCAN+rVV10. ", "HSE06's edges on r²SCAN+rVV10's line-up": 1.57}, {"member": "VN(001)", "note": "Its cell has 32 Å², with an electrode strained by up to 3%. It has no rotation axis, so its faces can slide as they relax. It has doubts on the k-mesh, spin, a barrier that electrons in the film probably pin and a band edge that may pin a lower method. "}]}, {"quantity": "the electron barrier at the top electrode, with the polarisation pointing away from it, in eV", "methods_and_checks": ["Each is a shorted, periodic stack at 0 K, relaxed in r²SCAN+rVV10 in VASP from one domain, with interfaces that the learned potential PET-MAD proposed. The other methods are single points on that structure. The electrodes are strained onto the film, by amounts and in cells that can differ between members. An alloy is one ordered arrangement. A stack with an electrode of pure Fe, Co or Ni has collinear spin, and any other has no spin, even if it's magnetic. A barrier is the distance from the Fermi level to the film's band edge, extrapolated to its outermost cations along the straight line of the electrostatic potential at its middle's atoms, whose slope is the field. In a polar (001) fluorite that line is fitted with a tail from each face, which falls to 31% a plane, so its field is the one that the middle would have without the faces' distortions. These ideal interfaces miss our marks against measured ones, which are rough, oxidised and full of defects. Our 52 barriers with HSE06's edges are a mean of 0.6 eV (28%) off, counting three that we couldn't calculate as wholly wrong, and their changes between electrodes 0.47 eV (94%), with 71% of signs right. In GaN the Fermi level always came out too near the valence band, by up to 1.2 eV. In our own tests, HSE06 in the whole stack differed from its edges alone by a mean of 0.15 eV, and by up to 0.7 (25%). An electrode twice as thick moved two stacks' barriers by up to 0.07 eV (3%), and Quantum ESPRESSO matched VASP's PBEsol barriers to a mean of 0.01 eV (under 1%). Faces of nearly the same energy can have very different barriers, and the search can miss a lower one. Between HfO₂, Hf₀.₅Zr₀.₅O₂ and ZrO₂ on one electrode, beyond the usual shift between those films, 30% of the barriers differed by over 0.25 eV (14% of their mean), and the worst by 2.5 eV, which can reverse the change on switching. So such a difference may come from the face that was found, and not from the film or electrode."], "members": [{"member": "Ag(001)", "note": "Its cell has 32 Å², with an electrode strained by up to 2%. Symmetry holds its faces, which may be at a saddle point. It has doubts on the k-mesh and a band edge that may pin a lower method. ", "PBEsol": 1.39, "LDA": 1.34, "RPBE": 1.41}, {"member": "Al(001)", "note": "Its cell has 32 Å², with an electrode strained by up to 0%. It has no rotation axis, so its faces can slide as they relax. It has doubts on a distorted electrode and the k-mesh. ", "r²SCAN+rVV10": 1.23, "PBEsol": 1.01, "RPBE": 1.09}, {"member": "Au(001)", "note": "Its cell has 32 Å², with an electrode strained by up to 3%. It has no rotation axis, so its faces can slide as they relax. It has doubts on the k-mesh.", "r²SCAN+rVV10": 2.37, "PBEsol": 2.07, "LDA": 2.02, "RPBE": 2.13, "TASK": 2.78}, {"member": "Co-ended CoAl(001)", "note": "Its cell has 32 Å², with an electrode strained by up to 0%. It has no rotation axis, so its faces can slide as they relax. It has doubts on the k-mesh, spin, carriers that may spill into the film in r²SCAN+rVV10 and a band edge that may pin a lower method.", "r²SCAN+rVV10": 1.48, "PBEsol": 1.28, "LDA": 1.25, "RPBE": 1.32}, {"member": "Cr(001)", "note": "Its cell has 32 Å², with an electrode strained by up to 0%. It has no rotation axis, so its faces can slide as they relax. It has doubts on the k-mesh, spin, a barrier that electrons in the film probably pin and a band edge that may pin a lower method. ", "r²SCAN+rVV10": 0.15, "RPBE": 0.15}, {"member": "Cu(001)", "note": "Its cell has 32 Å², with an electrode strained by up to 0%. It has no rotation axis, so its faces can slide as they relax. It has doubts on a band edge that may pin a lower method. ", "r²SCAN+rVV10": 0.96, "PBEsol": 0.84, "LDA": 0.79}, {"member": "Ir(001)", "note": "Its cell has 32 Å², with an electrode strained by up to 4%. It has no rotation axis, so its faces can slide as they relax. It has doubts on carriers that may spill into the film in r²SCAN+rVV10.", "r²SCAN+rVV10": 1.48, "PBEsol": 1.25, "LDA": 1.21, "RPBE": 1.3, "TASK": 1.77}, {"member": "Ir-ended IrAl(001)", "note": "Its cell has 32 Å², with an electrode strained by up to 6%. It has no rotation axis, so its faces can slide as they relax. It has doubts on the k-mesh. ", "r²SCAN+rVV10": 1.28, "PBEsol": 1.14, "RPBE": 1.17, "TASK": 1.53}, {"member": "Ni(001)", "note": "Its cell has 32 Å², with an electrode strained by up to 3%. It has no rotation axis, so its faces can slide as they relax. It has doubts on the k-mesh. ", "r²SCAN+rVV10": 1.05, "PBEsol": 0.97, "RPBE": 0.99}, {"member": "Ni-ended NiAl(001)", "note": "Its cell has 32 Å², with an electrode strained by up to 1%. It has no rotation axis, so its faces can slide as they relax. It has doubts on the k-mesh. ", "r²SCAN+rVV10": 1.65, "PBEsol": 1.41, "LDA": 1.37}, {"member": "Pd(001)", "note": "Its cell has 32 Å², with an electrode strained by up to 2%. Symmetry holds its faces, which may be at a saddle point. It has doubts on the k-mesh and spin. ", "r²SCAN+rVV10": 1.74, "PBEsol": 1.54, "LDA": 1.49, "RPBE": 1.59, "TASK": 2.03}, {"member": "Pt(001)", "note": "Its cell has 32 Å², with an electrode strained by up to 1%. It has no rotation axis, so its faces can slide as they relax. It has doubts on the k-mesh.", "r²SCAN+rVV10": 2.02, "PBEsol": 1.73, "LDA": 1.68, "RPBE": 1.79, "TASK": 2.4}, {"member": "Rh(001)", "note": "Its cell has 32 Å², with an electrode strained by up to 6%. It has no rotation axis, so its faces can slide as they relax. ", "r²SCAN+rVV10": 1.18, "PBEsol": 1.02, "LDA": 0.97, "RPBE": 1.05, "TASK": 1.38}, {"member": "Rh-ended RhAl(001)", "note": "Its cell has 32 Å², with an electrode strained by up to 5%. It has no rotation axis, so its faces can slide as they relax. It has doubts on the k-mesh and carriers that may spill into the film in r²SCAN+rVV10.", "r²SCAN+rVV10": 1.57, "PBEsol": 1.38, "LDA": 1.34, "RPBE": 1.43, "TASK": 1.85}, {"member": "TiC(001)", "note": "Its cell has 32 Å², with an electrode strained by up to 8%. It has no rotation axis, so its faces can slide as they relax. It has doubts on the k-mesh. ", "r²SCAN+rVV10": 1.5, "PBEsol": 1.32, "LDA": 1.26, "RPBE": 1.37, "TASK": 1.8}, {"member": "TiN(001)", "note": "Its cell has 32 Å², with an electrode strained by up to 6%. It has no rotation axis, so its faces can slide as they relax. It has doubts on the k-mesh, spin, a barrier that electrons in the film probably pin and a band edge that may pin a lower method. "}, {"member": "V(001)", "note": "Its cell has 32 Å², with an electrode strained by up to 5%. It has no rotation axis, so its faces can slide as they relax. It has doubts on the k-mesh, spin and carriers that may spill into the film in r²SCAN+rVV10. ", "r²SCAN+rVV10": 1.26, "PBEsol": 1.02, "LDA": 0.96, "RPBE": 1.05}, {"member": "VN(001)", "note": "Its cell has 32 Å², with an electrode strained by up to 3%. It has no rotation axis, so its faces can slide as they relax. It has doubts on the k-mesh, spin, a barrier that electrons in the film probably pin and a band edge that may pin a lower method. ", "r²SCAN+rVV10": 0.0, "RPBE": 0.0}]}, {"quantity": "the upward polarisation in the film's middle, as a share of the bulk's at the same strain, after relaxing from the upward state", "methods_and_checks": ["Each is a shorted, periodic stack at 0 K, relaxed in r²SCAN+rVV10 in VASP from one domain, with interfaces that the learned potential PET-MAD proposed. The other methods are single points on that structure. The electrodes are strained onto the film, by amounts and in cells that can differ between members. An alloy is one ordered arrangement. A stack with an electrode of pure Fe, Co or Ni has collinear spin, and any other has no spin, even if it's magnetic. The barriers' changes on switching also miss our mark. Eight are a mean of 0.7 eV (130%) from measured ones, which is worse than guessing no change. SrRuO₃'s screening length on BaTiO₃ is 2.1 and 3.4 times two measured ones. An electrode twice as thick moved two stacks' changes by 0.05 eV (14 and 10%). Faces of nearly the same energy can have very different barriers, and the search can miss a lower one. Between HfO₂, Hf₀.₅Zr₀.₅O₂ and ZrO₂ on one electrode, beyond the usual shift between those films, 30% of the barriers differed by over 0.25 eV (14% of their mean), and the worst by 2.5 eV, which can reverse the change on switching. So such a difference may come from the face that was found, and not from the film or electrode."], "members": [{"member": "Ag(001)", "note": "Its cell has 32 Å², with an electrode strained by up to 2%. Symmetry holds its faces, which may be at a saddle point. It has doubts on the k-mesh and a band edge that may pin a lower method. "}, {"member": "Al(001)", "note": "Its cell has 32 Å², with an electrode strained by up to 0%. It has no rotation axis, so its faces can slide as they relax. It has doubts on a distorted electrode and the k-mesh. ", "r²SCAN+rVV10": 1.08}, {"member": "Au(001)", "note": "Its cell has 32 Å², with an electrode strained by up to 3%. It has no rotation axis, so its faces can slide as they relax. It has doubts on the k-mesh.", "r²SCAN+rVV10": 0.89}, {"member": "Co-ended CoAl(001)", "note": "Its cell has 32 Å², with an electrode strained by up to 0%. It has no rotation axis, so its faces can slide as they relax. It has doubts on the k-mesh, spin, carriers that may spill into the film in r²SCAN+rVV10 and a band edge that may pin a lower method."}, {"member": "Cr(001)", "note": "Its cell has 32 Å², with an electrode strained by up to 0%. It has no rotation axis, so its faces can slide as they relax. It has doubts on the k-mesh, spin, a barrier that electrons in the film probably pin and a band edge that may pin a lower method. ", "r²SCAN+rVV10": 0.99}, {"member": "Cu(001)", "note": "Its cell has 32 Å², with an electrode strained by up to 0%. It has no rotation axis, so its faces can slide as they relax. It has doubts on a band edge that may pin a lower method. ", "r²SCAN+rVV10": 0.97}, {"member": "Ir(001)", "note": "Its cell has 32 Å², with an electrode strained by up to 4%. It has no rotation axis, so its faces can slide as they relax. It has doubts on carriers that may spill into the film in r²SCAN+rVV10.", "r²SCAN+rVV10": 1.02}, {"member": "Ir-ended IrAl(001)", "note": "Its cell has 32 Å², with an electrode strained by up to 6%. It has no rotation axis, so its faces can slide as they relax. It has doubts on the k-mesh. "}, {"member": "Ni(001)", "note": "Its cell has 32 Å², with an electrode strained by up to 3%. It has no rotation axis, so its faces can slide as they relax. It has doubts on the k-mesh. ", "r²SCAN+rVV10": 0.97}, {"member": "Ni-ended NiAl(001)", "note": "Its cell has 32 Å², with an electrode strained by up to 1%. It has no rotation axis, so its faces can slide as they relax. It has doubts on the k-mesh. "}, {"member": "Pd(001)", "note": "Its cell has 32 Å², with an electrode strained by up to 2%. Symmetry holds its faces, which may be at a saddle point. It has doubts on the k-mesh and spin. ", "r²SCAN+rVV10": 1.02}, {"member": "Pt(001)", "note": "Its cell has 32 Å², with an electrode strained by up to 1%. It has no rotation axis, so its faces can slide as they relax. It has doubts on the k-mesh.", "r²SCAN+rVV10": 0.99}, {"member": "Rh(001)", "note": "Its cell has 32 Å², with an electrode strained by up to 6%. It has no rotation axis, so its faces can slide as they relax. ", "r²SCAN+rVV10": 0.98}, {"member": "Rh-ended RhAl(001)", "note": "Its cell has 32 Å², with an electrode strained by up to 5%. It has no rotation axis, so its faces can slide as they relax. It has doubts on the k-mesh and carriers that may spill into the film in r²SCAN+rVV10.", "r²SCAN+rVV10": 0.97}, {"member": "TiC(001)", "note": "Its cell has 32 Å², with an electrode strained by up to 8%. It has no rotation axis, so its faces can slide as they relax. It has doubts on the k-mesh. "}, {"member": "TiN(001)", "note": "Its cell has 32 Å², with an electrode strained by up to 6%. It has no rotation axis, so its faces can slide as they relax. It has doubts on the k-mesh, spin, a barrier that electrons in the film probably pin and a band edge that may pin a lower method. ", "r²SCAN+rVV10": 1.01}, {"member": "V(001)", "note": "Its cell has 32 Å², with an electrode strained by up to 5%. It has no rotation axis, so its faces can slide as they relax. It has doubts on the k-mesh, spin and carriers that may spill into the film in r²SCAN+rVV10. ", "r²SCAN+rVV10": 1.05}, {"member": "VN(001)", "note": "Its cell has 32 Å², with an electrode strained by up to 3%. It has no rotation axis, so its faces can slide as they relax. It has doubts on the k-mesh, spin, a barrier that electrons in the film probably pin and a band edge that may pin a lower method. ", "r²SCAN+rVV10": 0.98}]}, {"quantity": "the downward polarisation in the film's middle, as a share of the bulk's at the same strain, after relaxing from the downward state", "methods_and_checks": ["Each is a shorted, periodic stack at 0 K, relaxed in r²SCAN+rVV10 in VASP from one domain, with interfaces that the learned potential PET-MAD proposed. The other methods are single points on that structure. The electrodes are strained onto the film, by amounts and in cells that can differ between members. An alloy is one ordered arrangement. A stack with an electrode of pure Fe, Co or Ni has collinear spin, and any other has no spin, even if it's magnetic. The barriers' changes on switching also miss our mark. Eight are a mean of 0.7 eV (130%) from measured ones, which is worse than guessing no change. SrRuO₃'s screening length on BaTiO₃ is 2.1 and 3.4 times two measured ones. An electrode twice as thick moved two stacks' changes by 0.05 eV (14 and 10%). Faces of nearly the same energy can have very different barriers, and the search can miss a lower one. Between HfO₂, Hf₀.₅Zr₀.₅O₂ and ZrO₂ on one electrode, beyond the usual shift between those films, 30% of the barriers differed by over 0.25 eV (14% of their mean), and the worst by 2.5 eV, which can reverse the change on switching. So such a difference may come from the face that was found, and not from the film or electrode."], "members": [{"member": "Ag(001)", "note": "Its cell has 32 Å², with an electrode strained by up to 2%. Symmetry holds its faces, which may be at a saddle point. It has doubts on the k-mesh and a band edge that may pin a lower method. ", "r²SCAN+rVV10": 0.89}, {"member": "Al(001)", "note": "Its cell has 32 Å², with an electrode strained by up to 0%. It has no rotation axis, so its faces can slide as they relax. It has doubts on a distorted electrode and the k-mesh. ", "r²SCAN+rVV10": 0.96}, {"member": "Au(001)", "note": "Its cell has 32 Å², with an electrode strained by up to 3%. It has no rotation axis, so its faces can slide as they relax. It has doubts on the k-mesh.", "r²SCAN+rVV10": 0.83}, {"member": "Co-ended CoAl(001)", "note": "Its cell has 32 Å², with an electrode strained by up to 0%. It has no rotation axis, so its faces can slide as they relax. It has doubts on the k-mesh, spin, carriers that may spill into the film in r²SCAN+rVV10 and a band edge that may pin a lower method."}, {"member": "Cr(001)", "note": "Its cell has 32 Å², with an electrode strained by up to 0%. It has no rotation axis, so its faces can slide as they relax. It has doubts on the k-mesh, spin, a barrier that electrons in the film probably pin and a band edge that may pin a lower method. ", "r²SCAN+rVV10": 0.99}, {"member": "Cu(001)", "note": "Its cell has 32 Å², with an electrode strained by up to 0%. It has no rotation axis, so its faces can slide as they relax. It has doubts on a band edge that may pin a lower method. ", "r²SCAN+rVV10": 0.96}, {"member": "Ir(001)", "note": "Its cell has 32 Å², with an electrode strained by up to 4%. It has no rotation axis, so its faces can slide as they relax. It has doubts on carriers that may spill into the film in r²SCAN+rVV10."}, {"member": "Ir-ended IrAl(001)", "note": "Its cell has 32 Å², with an electrode strained by up to 6%. It has no rotation axis, so its faces can slide as they relax. It has doubts on the k-mesh. "}, {"member": "Ni(001)", "note": "Its cell has 32 Å², with an electrode strained by up to 3%. It has no rotation axis, so its faces can slide as they relax. It has doubts on the k-mesh. "}, {"member": "Ni-ended NiAl(001)", "note": "Its cell has 32 Å², with an electrode strained by up to 1%. It has no rotation axis, so its faces can slide as they relax. It has doubts on the k-mesh. ", "r²SCAN+rVV10": 0.81}, {"member": "Pd(001)", "note": "Its cell has 32 Å², with an electrode strained by up to 2%. Symmetry holds its faces, which may be at a saddle point. It has doubts on the k-mesh and spin. ", "r²SCAN+rVV10": 0.89}, {"member": "Pt(001)", "note": "Its cell has 32 Å², with an electrode strained by up to 1%. It has no rotation axis, so its faces can slide as they relax. It has doubts on the k-mesh."}, {"member": "Rh(001)", "note": "Its cell has 32 Å², with an electrode strained by up to 6%. It has no rotation axis, so its faces can slide as they relax. ", "r²SCAN+rVV10": 0.97}, {"member": "Rh-ended RhAl(001)", "note": "Its cell has 32 Å², with an electrode strained by up to 5%. It has no rotation axis, so its faces can slide as they relax. It has doubts on the k-mesh and carriers that may spill into the film in r²SCAN+rVV10."}, {"member": "TiC(001)", "note": "Its cell has 32 Å², with an electrode strained by up to 8%. It has no rotation axis, so its faces can slide as they relax. It has doubts on the k-mesh. "}, {"member": "TiN(001)", "note": "Its cell has 32 Å², with an electrode strained by up to 6%. It has no rotation axis, so its faces can slide as they relax. It has doubts on the k-mesh, spin, a barrier that electrons in the film probably pin and a band edge that may pin a lower method. ", "r²SCAN+rVV10": 0.96}, {"member": "V(001)", "note": "Its cell has 32 Å², with an electrode strained by up to 5%. It has no rotation axis, so its faces can slide as they relax. It has doubts on the k-mesh, spin and carriers that may spill into the film in r²SCAN+rVV10. "}, {"member": "VN(001)", "note": "Its cell has 32 Å², with an electrode strained by up to 3%. It has no rotation axis, so its faces can slide as they relax. It has doubts on the k-mesh, spin, a barrier that electrons in the film probably pin and a band edge that may pin a lower method. ", "r²SCAN+rVV10": 0.98}]}, {"quantity": "the top electrode's electron barrier with the polarisation pointing away from it, less that with it pointing towards it, in eV", "methods_and_checks": ["Each is a shorted, periodic stack at 0 K, relaxed in r²SCAN+rVV10 in VASP from one domain, with interfaces that the learned potential PET-MAD proposed. The other methods are single points on that structure. The electrodes are strained onto the film, by amounts and in cells that can differ between members. An alloy is one ordered arrangement. A stack with an electrode of pure Fe, Co or Ni has collinear spin, and any other has no spin, even if it's magnetic. A barrier is the distance from the Fermi level to the film's band edge, extrapolated to its outermost cations along the straight line of the electrostatic potential at its middle's atoms, whose slope is the field. In a polar (001) fluorite that line is fitted with a tail from each face, which falls to 31% a plane, so its field is the one that the middle would have without the faces' distortions. A cubic electrode on a perovskite starts from one registry in both polarities, and otherwise each polarity has its own lowest interfaces. A change in their bonding can outweigh the imperfect screening, and reverse the sign. The barriers' changes on switching also miss our mark. Eight are a mean of 0.7 eV (130%) from measured ones, which is worse than guessing no change. SrRuO₃'s screening length on BaTiO₃ is 2.1 and 3.4 times two measured ones. An electrode twice as thick moved two stacks' changes by 0.05 eV (14 and 10%). Faces of nearly the same energy can have very different barriers, and the search can miss a lower one. Between HfO₂, Hf₀.₅Zr₀.₅O₂ and ZrO₂ on one electrode, beyond the usual shift between those films, 30% of the barriers differed by over 0.25 eV (14% of their mean), and the worst by 2.5 eV, which can reverse the change on switching. So such a difference may come from the face that was found, and not from the film or electrode."]}, {"quantity": "the top electrode's effective screening length, in Å", "methods_and_checks": ["Each is a shorted, periodic stack at 0 K, relaxed in r²SCAN+rVV10 in VASP from one domain, with interfaces that the learned potential PET-MAD proposed. The other methods are single points on that structure. The electrodes are strained onto the film, by amounts and in cells that can differ between members. An alloy is one ordered arrangement. A stack with an electrode of pure Fe, Co or Ni has collinear spin, and any other has no spin, even if it's magnetic. A barrier is the distance from the Fermi level to the film's band edge, extrapolated to its outermost cations along the straight line of the electrostatic potential at its middle's atoms, whose slope is the field. In a polar (001) fluorite that line is fitted with a tail from each face, which falls to 31% a plane, so its field is the one that the middle would have without the faces' distortions. The effective screening length is ε₀ times the barrier's change on switching, over the displacement field's. A cubic electrode on a perovskite starts from one registry in both polarities, and otherwise each polarity has its own lowest interfaces. A change in their bonding can outweigh the imperfect screening, and reverse the sign. The barriers' changes on switching also miss our mark. Eight are a mean of 0.7 eV (130%) from measured ones, which is worse than guessing no change. SrRuO₃'s screening length on BaTiO₃ is 2.1 and 3.4 times two measured ones. An electrode twice as thick moved two stacks' changes by 0.05 eV (14 and 10%). Faces of nearly the same energy can have very different barriers, and the search can miss a lower one. Between HfO₂, Hf₀.₅Zr₀.₅O₂ and ZrO₂ on one electrode, beyond the usual shift between those films, 30% of the barriers differed by over 0.25 eV (14% of their mean), and the worst by 2.5 eV, which can reverse the change on switching. So such a difference may come from the face that was found, and not from the film or electrode."]}, {"quantity": "the built-in voltage, as the top's electron barrier less the bottom's at no displacement field, in V", "methods_and_checks": ["Each is a shorted, periodic stack at 0 K, relaxed in r²SCAN+rVV10 in VASP from one domain, with interfaces that the learned potential PET-MAD proposed. The other methods are single points on that structure. The electrodes are strained onto the film, by amounts and in cells that can differ between members. An alloy is one ordered arrangement. A stack with an electrode of pure Fe, Co or Ni has collinear spin, and any other has no spin, even if it's magnetic. A barrier is the distance from the Fermi level to the film's band edge, extrapolated to its outermost cations along the straight line of the electrostatic potential at its middle's atoms, whose slope is the field. In a polar (001) fluorite that line is fitted with a tail from each face, which falls to 31% a plane, so its field is the one that the middle would have without the faces' distortions. The four built-in voltages that we checked against measurements were a mean of 1.3 V (about 190%) off, and two had the wrong sign. Faces of nearly the same energy can have very different barriers, and the search can miss a lower one. Between HfO₂, Hf₀.₅Zr₀.₅O₂ and ZrO₂ on one electrode, beyond the usual shift between those films, 30% of the barriers differed by over 0.25 eV (14% of their mean), and the worst by 2.5 eV, which can reverse the change on switching. So such a difference may come from the face that was found, and not from the film or electrode."]}, {"quantity": "the energy polarised upwards less downwards, in J/m²", "methods_and_checks": ["Each is a shorted, periodic stack at 0 K, relaxed in r²SCAN+rVV10 in VASP from one domain, with interfaces that the learned potential PET-MAD proposed. The other methods are single points on that structure. The electrodes are strained onto the film, by amounts and in cells that can differ between members. An alloy is one ordered arrangement. A stack with an electrode of pure Fe, Co or Ni has collinear spin, and any other has no spin, even if it's magnetic. These energies have no measured values to be checked against. Faces of nearly the same energy can have very different barriers, and the search can miss a lower one. Between HfO₂, Hf₀.₅Zr₀.₅O₂ and ZrO₂ on one electrode, beyond the usual shift between those films, 30% of the barriers differed by over 0.25 eV (14% of their mean), and the worst by 2.5 eV, which can reverse the change on switching. So such a difference may come from the face that was found, and not from the film or electrode."]}]}